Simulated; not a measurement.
{"formula": "Sn4SbP2", "space_group": "R-3m", "property": "Bader charges", "method": {"name": "r²SCAN+rVV10, with Bader's analysis of the density", "program": "our DFT code", "known_error": "In our tests on over 100 crystals, our DFT code's and VASP's mean charges of an element differed by 0.01 e in the median, and by about 0.3 e at most, in perchlorates, where our DFT code's match a calculation with all the electrons."}, "notes": ["Sites are numbered by element in the order of the structure's list, and are given only where an element's atoms differ by 0.05 e or more.", "A Bader charge is not an oxidation state: in a salt it's usually smaller, and in an alloy it also counts how the atoms share the space.", "Our own script averages the atoms' charges, and gives any maximum of the density on a bond between two like atoms of a non-metal or metalloid to those atoms.", "Electrons between the atoms, as in an electride, count as an atom's unless the density has a maximum there.", "The values leave out spin–orbit coupling."], "values": {"mean_charges_e": {"Sn": 0.59, "Sb": -0.52, "P": -0.92}, "charges_of_unlike_sites_e": {"Sn1": 0.56, "Sn2": 0.62}, "mean_basin_volumes_Å3": {"Sn": 23.7, "Sb": 30.4, "P": 24.6}}, "structure": {"cell": {"a": 4.088, "c": 36.157}, "sites": [["Sn", "6c", 0, 0, 0.1356], ["Sn", "6c", 0, 0, 0.2827], ["Sb", "3a", 0, 0, 0], ["P", "6c", 0, 0, 0.4323]], "relaxed_in": "r²SCAN+rVV10", "starting_structure": "a calculated one from the Open Quantum Materials Database"}, "ground_state": {"method": "r²SCAN+rVV10", "program": "our DFT code", "energy_above_hull_meV_per_atom": 49, "magnetic_order": "none"}, "run_times": {"this_property": ["Our DFT code, r²SCAN+rVV10 single point with Bader charges (7 atoms, 675 k-points): 25 s on 4 vCPUs (AMD EPYC)."]}}